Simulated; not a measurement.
{"formula": "Sc6HfAl", "space_group": "P4/mmm", "property": "plasma frequency and Fermi velocity", "method": {"name": "r²SCAN", "program": "The DFT code and BoltzTraP2 26.3.1", "known_error": "In our tests on 28 metals, its plasma frequencies missed the measured ones by 13% in the median and were mostly too high, most of all in the magnets Fe and FeSn, at 1.7 and 2.6 times the measured."}, "notes": ["BoltzTraP2 interpolated the bands from 1690 irreducible k-points. The sums over the Fermi surface are at 300 K, without spin–orbit coupling, averaged over magnetic domains. The plasma frequency is Drude's, unscreened. All electrons are taken to have one mean free path λ, which isn't calculated. Correlations that make electrons heavier are left out.", "These are the figures of the magnetic order that is given, and can change much with that order."], "caution": "The crystal's structure or ground state is in some doubt; see the notes after the results.", "values": {"plasma_frequency_eV": 1.88, "rms_fermi_velocity_1e5_m_per_s": 1.77, "resistivity_times_mean_free_path_1e-16_ohm_m2": 26.5, "lowest_plasma_frequency_eV": 1.69, "highest_plasma_frequency_eV": 2.2, "resistivity_times_mean_free_path_along_best_axis_1e-16_ohm_m2": 20.3, "resistivity_times_mean_free_path_along_worst_axis_1e-16_ohm_m2": 31.3}, "structure": {"cell": {"a": 6.374, "c": 4.555}, "sites": [["Sc", "2e", 0, 0.5, 0.5], ["Sc", "4j", 0.247, 0.247, 0], ["Hf", "1b", 0, 0, 0.5], ["Al", "1d", 0.5, 0.5, 0.5]], "relaxed_in": "r²SCAN", "starting_structure": "a calculated one from the Alexandria database"}, "ground_state": {"method": "r²SCAN", "program": "dft", "energy_above_hull_meV_per_atom": 112, "magnetic_order": "antiferromagnetic", "kind_of_order_is_decided_in_this_method": false}, "notes_on_the_results": {"notes": ["The plasma frequency is 1.69 eV in the ab plane and 2.20 along c, with a root mean square of 1.88. On their own k-mesh, these sums have 1.00 states per eV and atom at the Fermi level.", "The resistivity times λ is 31.3 × 10⁻¹⁶ Ω m² in the ab plane and 20.3 along c, with a harmonic mean of 26.5.", "The remaining notes are on the crystal's structure and ground state.", "The magnetic order is undecided, since the lowest states are too close to rank with confidence. DFT often gives a metal weak moments that the real one lacks, so this one's may not be real.", "In its magnetic order, a distortion strains the crystal by up to 0.3%, which is averaged out in the structure that is given."]}, "run_times": {"this_property": ["r²SCAN single point with band energies, 12 runs (16 atoms, 256 k-points, spin-polarised): from 1.8 min (bands at 352 k-points) to 5.3 min (bands at 320 k-points) on 16 vCPUs (Intel Xeon), summing to 40 min.", "BoltzTraP2, band interpolation and Boltzmann transport, 5 runs (16 atoms, 32 bands): from 5 s (48 irreducible k-points) to 25 s (1,690 irreducible k-points) on 4 vCPUs (AMD EPYC), summing to 52 s.", "Together these used 11 vCPU-hours."]}}